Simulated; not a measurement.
{"formula": "MnSn2SbSe5", "space_group": "Cmc2_1", "property": "magnetic ground state among collinear orders", "method": {"name": "r²SCAN+rVV10", "program": "dft", "known_error": "On insulators without a U in our tests, it told rightly whether a magnet has a net moment or is an antiferromagnet in 124 of 135, missed measured ordered moments by 0.4 μB on average, and gave an order to 9 of 22 that really have none. Its competing phases and elements may have used any of our builds. Put on one zero, their energies agreed within 0.13 meV per atom in nine of ten, but about one magnetic run in fifty ended in another state."}, "notes": ["The moments are spins alone, and a site's is that within a sphere whose radius is about 0.4 of its atom's shortest bond.", "A label such as Se1 counts that element's sites, in the structure's order.", "The values with spin–orbit coupling rest on a further run, with no atom moved and the spins started along c. All the others leave it out."], "caution": "Some of these results are doubtful; see the notes after them.", "values": {"magnetic_order": "antiferromagnetic", "kind_of_order_is_decided_in_this_method": true, "net_moment_μB_per_formula_unit": 0.0, "site_moments_μB": {"Mn": [3.76, -3.76], "Se1": [0.06, -0.06], "Se2": [0.04, -0.04], "Se3": [0.07, -0.07]}, "with_spin_orbit": {"sizes_of_spin_moments_μB": {"Mn": 3.76}}, "without_it_on_the_same_k_points": {"sizes_of_spin_moments_μB": {"Mn": 3.76}}, "list_of_orders": [{"order": "the ground state's order (spins opposed in all of the Mn–Mn pairs at 4.04 Å, all at 6.50 Å and half at 9.17 Å)", "energy_meV_per_magnetic_atom": -18.3}, {"order": "spins opposed in all of the Mn–Mn pairs at 4.04 Å, half at 6.50 Å and half at 9.17 Å", "energy_meV_per_magnetic_atom": -15.2}, {"order": "spins opposed in all of the Mn–Mn pairs at 4.04 Å, none at 6.50 Å and half at 9.17 Å", "energy_meV_per_magnetic_atom": -11.9}, {"order": "parallel spins", "energy_meV_per_magnetic_atom": 0}]}, "structure": {"cell": {"a": 4.024, "b": 17.89, "c": 12.804}, "sites": [["Mn", "4a", 0, 0.0339, 0], ["Sn", "4a", 0, 0.3725, 0.1682], ["Sn", "4a", 0, 0.3916, 0.781], ["Sb", "4a", 0, 0.2832, 0.4576], ["Se", "4a", 0, 0.021, 0.676], ["Se", "4a", 0, 0.0979, 0.4347], ["Se", "4a", 0, 0.156, 0.0934], ["Se", "4a", 0, 0.2354, 0.8033], ["Se", "4a", 0, 0.4226, 0.3908]], "relaxed_in": "r²SCAN+rVV10", "starting_structure": "a calculated one from the Alexandria database"}, "ground_state": {"method": "r²SCAN+rVV10", "program": "dft", "energy_above_hull_meV_per_atom": 66}, "notes_on_the_results": {"notes": ["By their coarse meshes of k-points, the list's energies can be several meV off.", "Spins are opposed in all of the Mn–Mn pairs at 4.02 Å. The spins form alternating (112) layers, 3.3 Å apart.", "This is the lowest state found from nine collinear starts. The list's distances and energies, per Mn, are from rougher runs with fewer k-points, on the structure relaxed from parallel spins. With the two compared states relaxed and with the full k-points, this state lies 19.9 meV per Mn below parallel spins. The list leaves out further states, from +5.9 up.", "The ground state's band edges weren't searched for again with spin–orbit coupling, so its gap with that may be too wide.", "Calculated moments can open a gap as narrow as this crystal's in one that is really a metal, as r²SCAN's do in TaSe₂, though a real gap may also be wider."]}}